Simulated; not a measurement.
{"formula": "Sr2YCu2GaO7", "space_group": "Ima2", "property": "surface energy and band edges", "of": {"face": "(1 1 0)", "terminations": ["Cu, with SrO at 0.33 Å, half a plane of O at 0.64 Å and O at 1.12 Å beneath it as cut", "half a plane of O, with Y at 0.98 Å beneath it as cut"]}, "method": {"name": "r²SCAN on a slab", "program": "dft"}, "notes": ["The cut isn't flat, but goes round some atoms.", "The cut breaks 12.7 Sr–O (2.49 to 2.76 Å), 6.3 Cu–O (1.93 Å) and 6.3 Y–O (2.40 to 2.43 Å) bonds per nm², for the two new faces together.", "The slab's two sides differ, so its energy and stress are their means, and any pair of numbers is in the order of the terminations.", "The slab is bare and stoichiometric. A learned potential (PET-OMat) chose its cut.", "The remaining notes are on the crystal's structure and ground state.", "r²SCAN can choose the wrong magnetic order, or give one to a crystal that really has none."], "caution": "Some of these results are doubtful; see the notes after them.", "structure": {"cell": {"a": 22.901, "b": 5.462, "c": 5.369}, "sites": [["Sr", "8c", 0.1508, 0.0151, 0], ["Y", "4a", 0, 0, 0.0025], ["Cu", "8c", 0.0713, 0.5007, 0.0029], ["Ga", "4b", 0.25, 0.5699, 0.96], ["O", "4b", 0.25, 0.617, 0.6096], ["O", "8c", 0.062, 0.2466, 0.2497], ["O", "8c", 0.0644, 0.7474, 0.2556], ["O", "8c", 0.176, 0.0416, 0.5241]], "relaxed_in": "r²SCAN", "starting_structure": "a calculated one from the Materials Project", "slab": {"atoms": 78, "thickness_A": 15.9, "surface_cell": {"a": 5.37, "b": 12.07, "gamma": 77.2}}}, "values": {"mean_surface_energy_J_per_m2": null, "ionisation_energy_eV": null, "electron_affinity_eV": null}, "ground_state": {"method": "r²SCAN", "program": "dft", "energy_above_hull_meV_per_atom": 0, "magnetic_order": "antiferromagnetic"}, "notes_on_the_results": {"notes": ["As cut, the slab has an electric field inside, from a polar cut or from charge that passes between its sides, and it wasn't relaxed. Another termination of this face needn't have one. Such a field tilts a slab's levels, and makes its energy depend on its thickness. So its figures are unreliable, and none is given as a value.", "The remaining notes are on the crystal's structure and ground state.", "Without a U, the gap in r²SCAN of a compound with moments on an open d shell can be several times too narrow."], "on_the_method": {"known_error": "None applies, since it gives no value."}}, "run_times": {"this_property": ["The learned potential PET-OMat, first guess at the structure, which DFT may not use (26 atoms): 9 s on 4 vCPUs (AMD EPYC).", "The learned potential PET-OMat, screening and relaxations of candidate slabs, 7 runs: from 68 s (at most 96 atoms, 1 face) to 9.8 min (at most 200 atoms, 8 faces) on 16 vCPUs, summing to 21 min.", "r²SCAN single point, 30 runs (spin-polarised): from 28 s (26 atoms, 108 k-points) to 24 min (104 atoms, 32 k-points, cell with vacuum) on 16 vCPUs, summing to 3.2 h.", "r²SCAN single point, 7 runs (spin-polarised, cell with vacuum): from 14 min to 50 min (both of those: 130 atoms, 40 k-points) on 32 vCPUs (Intel Xeon), summing to 3.1 h.", "r²SCAN relaxation in a fixed cell, 6 runs (spin-polarised, cell with vacuum): from 2.3 min (78 atoms, 10 k-points, 7 steps) to 12 min (104 atoms, 15 k-points, 5 steps) on 16 vCPUs, summing to 41 min.", "r²SCAN relaxation in a fixed cell, 3 runs (spin-polarised, cell with vacuum): from 18 min (130 atoms, 21 k-points, 6 steps) to 26 min (156 atoms, 15 k-points, 5 steps) on 32 vCPUs (Intel Xeon), summing to 63 min.", "HSE06 single point with band energies (26 atoms, 25 k-points, bands at 5 k-points, spin-polarised): 88 s on 16 vCPUs (AMD EPYC).", "r²SCAN single point with band energies (26 atoms, 25 k-points, bands at 1 k-point, spin-polarised): 47 s on 4 vCPUs (Intel Xeon).", "r²SCAN single point with band energies (156 atoms, 32 k-points, bands at 17 k-points, spin-polarised, cell with vacuum): 38 min on 32 vCPUs (Intel Xeon).", "r²SCAN single point with band energies (26 atoms, 64 k-points, bands at 1 k-point, spin-polarised): 16 s on 16 vCPUs (AMD EPYC).", "HSE06 single point, 2 runs (78 atoms, 8 k-points, spin-polarised, cell with vacuum): 20 to 22 min each on 16 vCPUs (AMD EPYC).", "HSE06 single point (104 atoms, 6 k-points, spin-polarised, cell with vacuum): 22 min on 32 vCPUs (Intel Xeon).", "Together these used 242 vCPU-hours.", "These runs were for 8 cuts of its faces together."]}}